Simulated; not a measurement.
{"material": "amorphous Ho₂O₃ on 4H-SiC", "family": "amorphous insulators on GaN and silicon carbide", "design": {"channel": "4H-SiC", "host": "Ho", "guest": null, "share": 0.5, "nitrogen": 0}, "what": "one cell of amorphous Ho₂O₃", "formula": "Ho38O57", "method": "Quenched from the melt with the learned potential PET-MAD, which also gave the vibrations, and relaxed with its cell in r²SCAN (our DFT code). The gap with vibrations is from one snapshot, so its difference from the gap at rest is noisy. A gap is at Γ. It passes over one filled level for every 20 anions, and up to as many empty ones that are spread over fewer than ten atoms. The optical permittivity is from r²SCAN in VASP.", "check_against_measurements": {"summary": "Barriers for holes were compared with 18 photoemission values from three groups, mostly of simple oxides on GaN. A change of insulator within one group's values was 0.63 eV off, against 1.03 eV for predicting no change, but among the metal oxides alone it was hardly better than predicting no change. Barriers for electrons failed the same check (1.6 eV off, no better than no change), and oxynitrides, the interface's own dipole and the other properties are unchecked.", "properties": {"barrier for holes": {"bar": "missed, with an error in a change of 0.63 eV, where 0.5 was allowed and predicting no change gives 1.03", "least_change_taken_as_resolved": "0.65 eV"}}, "failed": {"barrier for electrons": "an error in a change of 1.63 eV, against a bar of 0.50 and 1.60 for predicting no change"}}, "known_limit": "Against 12 measured cases on GaN and SiC, ten of this method's conduction edges were within about 0.8 eV, as often high as low. MgO's was about 3 eV too low, and that of an oxide of Al and Ti 1.5 eV too high. So a change in the barrier for electrons between insulators was no better than predicting none. Where our DFT code holds a lanthanide's 4f shell in the core, it uses pslibrary's PAW files with an added f projector. That projector was set by agreement with VASP, so a repeat in VASP isn't wholly independent.", "caveats": ["The learned potential treated Ho as Y. DFT has Ho with its 4f shell in the core, so the edges leave out any 4f levels.", "By our own rule, a cell is partly crystallised if its cations' strongest Bragg peak is over half a perfect crystal's. Glassy ones have 0.15 to 0.4 of it, and some lie between.", "The hybrid's gaps of these glasses can miss those of real films by about 2 eV either way. Silica's is 9.9 eV against a measured 8.9 (Afanas'ev and Stesmans, 2000), and MgO's barriers on GaN are 2.3 eV for holes and 0.1 for electrons, against a measured 1.2 and 2.8 (Supardan and colleagues, 2019)."], "quench_ps": 13.8, "partly_crystallised": false, "density_g_cm3": 8.421, "optical_permittivity_zz": 3.809, "gap_ev": {"r2scan": 3.651, "hse06": 4.644, "dielectric_dependent_pbe0": 5.489, "dielectric_dependent_pbe0_with_vibrations": 5.266}, "cations": {"Ho": {"anions_around": 5.895, "median_bond_angstrom": 2.254}}, "largest_force_left_ev_angstrom": 0.035, "structure_from_learned_potential": {"lattice_angstrom": [[11.362, 0.0, 0.0], [0.0, 11.362, 0.0], [0.0, 0.0, 11.362]], "sites_fractional": [["O", 0.6936, 0.4842, 0.1953], ["Ho", 0.8823, 0.9598, 0.8852], ["Ho", 0.3537, 0.5584, 0.9515], ["O", 0.4847, 0.8883, 0.7623], ["Ho", 0.2019, 0.0837, 0.5613], ["Ho", 0.4866, 0.8466, 0.1778], ["O", 0.0194, 0.3122, 0.2577], ["O", 0.0235, 0.8149, 0.283], ["Ho", 0.7543, 0.8443, 0.5878], ["O", 0.9706, 0.4673, 0.4622], ["Ho", 0.3523, 0.5979, 0.2437], ["Ho", 0.6237, 0.3159, 0.841], ["Ho", 0.3168, 0.8297, 0.8321], ["O", 0.0775, 0.7014, 0.5357], ["O", 0.7076, 0.234, 0.2428], ["Ho", 0.9395, 0.6784, 0.8742], ["O", 0.6601, 0.739, 0.1741], ["Ho", 0.8863, 0.1519, 0.6197], ["Ho", 0.0784, 0.197, 0.1027], ["O", 0.4728, 0.4156, 0.6208], ["O", 0.2488, 0.948, 0.9721], ["O", 0.7931, 0.7478, 0.4137], ["O", 0.6099, 0.7094, 0.5864], ["O", 0.9316, 0.3116, 0.7111], ["Ho", 0.9552, 0.6554, 0.3938], ["O", 0.2294, 0.9551, 0.7122], ["Ho", 0.6138, 0.8508, 0.9108], ["Ho", 0.646, 0.6242, 0.3523], ["Ho", 0.1412, 0.8693, 0.1171], ["O", 0.2269, 0.4708, 0.3201], ["O", 0.5342, 0.4817, 0.8853], ["Ho", 0.8319, 0.3822, 0.3072], ["O", 0.4859, 0.7377, 0.344], ["Ho", 0.8774, 0.4704, 0.631], ["Ho", 0.2034, 0.6004, 0.6643], ["O", 0.7164, 0.9636, 0.776], ["Ho", 0.3713, 0.3926, 0.4525], ["O", 0.4618, 0.2003, 0.8085], ["O", 0.4913, 0.4868, 0.3447], ["Ho", 0.984, 0.0136, 0.3595], ["O", 0.7959, 0.2449, 0.4665], ["O", 0.1835, 0.2104, 0.7191], ["O", 0.3344, 0.9626, 0.4529], ["O", 0.0372, 0.1644, 0.4894], ["Ho", 0.4651, 0.8213, 0.5201], ["Ho", 0.3306, 0.3273, 0.7295], ["O", 0.5181, 0.9857, 0.0274], ["O", 0.5998, 0.9704, 0.534], ["O", 0.7383, 0.686, 0.9168], ["O", 0.2209, 0.6025, 0.0892], ["O", 0.9299, 0.5668, 0.2275], ["Ho", 0.4066, 0.1447, 0.0018], ["O", 0.4744, 0.7316, 0.9992], ["Ho", 0.6442, 0.3399, 0.5422], ["Ho", 0.6978, 0.0861, 0.3951], ["O", 0.0984, 0.9381, 0.4924], ["O", 0.5253, 0.2346, 0.4256], ["O", 0.227, 0.4255, 0.5805], ["O", 0.2231, 0.2083, 0.9706], ["O", 0.9908, 0.0249, 0.7343], ["O", 0.5575, 0.0092, 0.2677], ["O", 0.6847, 0.206, 0.6863], ["O", 0.3714, 0.6462, 0.7724], ["Ho", 0.55, 0.3488, 0.2008], ["Ho", 0.673, 0.0846, 0.1192], ["O", 0.7375, 0.4843, 0.4535], ["Ho", 0.1047, 0.3373, 0.4345], ["Ho", 0.149, 0.0727, 0.8509], ["Ho", 0.0686, 0.362, 0.8366], ["O", 0.2918, 0.8033, 0.2243], ["Ho", 0.5653, 0.0545, 0.7028], ["O", 0.9902, 0.0961, 0.9687], ["O", 0.7006, 0.4521, 0.7065], ["O", 0.1132, 0.0377, 0.2108], ["Ho", 0.0593, 0.8526, 0.6617], ["O", 0.3121, 0.7071, 0.5328], ["O", 0.1359, 0.7398, 0.7994], ["Ho", 0.5468, 0.5757, 0.7106], ["O", 0.0306, 0.377, 0.0186], ["O", 0.2768, 0.2222, 0.4439], ["O", 0.7538, 0.9366, 0.0255], ["Ho", 0.0855, 0.4856, 0.1642], ["O", 0.2408, 0.4519, 0.833], ["O", 0.8406, 0.9964, 0.5038], ["Ho", 0.6273, 0.5915, 0.0456], ["O", 0.455, 0.504, 0.1104], ["O", 0.8884, 0.7941, 0.7346], ["Ho", 0.2078, 0.8119, 0.4077], ["O", 0.404, 0.213, 0.18], ["O", 0.9703, 0.8175, 0.0139], ["Ho", 0.4027, 0.1114, 0.3411], ["O", 0.596, 0.2389, 0.0169], ["O", 0.0011, 0.5332, 0.765], ["Ho", 0.8357, 0.8261, 0.17], ["O", 0.8163, 0.0012, 0.2528]]}, "structure_after_r2scan": {"lattice_angstrom": [[11.332, 0.169, -0.237], [0.169, 11.263, 0.03], [-0.237, 0.03, 11.1]], "sites_fractional": [["O", 0.6966, 0.4776, 0.2071], ["Ho", 0.8838, 0.9602, 0.8855], ["Ho", 0.3571, 0.5593, 0.9516], ["O", 0.4838, 0.882, 0.7507], ["Ho", 0.2014, 0.0824, 0.5593], ["Ho", 0.4857, 0.8427, 0.1759], ["O", 0.012, 0.3255, 0.2525], ["O", 0.0291, 0.8286, 0.283], ["Ho", 0.7566, 0.8405, 0.5949], ["O", 0.9602, 0.4738, 0.4511], ["Ho", 0.3499, 0.6004, 0.2465], ["Ho", 0.616, 0.3108, 0.8443], ["Ho", 0.3251, 0.8315, 0.8399], ["O", 0.0843, 0.7065, 0.5346], ["O", 0.7049, 0.2245, 0.2422], ["Ho", 0.9548, 0.677, 0.8836], ["O", 0.6598, 0.7371, 0.1783], ["Ho", 0.8909, 0.1539, 0.6173], ["Ho", 0.0811, 0.2101, 0.1009], ["O", 0.4699, 0.4055, 0.6269], ["O", 0.2604, 0.9626, 0.9794], ["O", 0.8007, 0.7262, 0.4342], ["O", 0.616, 0.7013, 0.5912], ["O", 0.935, 0.3225, 0.6929], ["Ho", 0.9649, 0.6598, 0.3877], ["O", 0.2278, 0.956, 0.7166], ["Ho", 0.6192, 0.8445, 0.9103], ["Ho", 0.6462, 0.6197, 0.36], ["Ho", 0.1416, 0.8892, 0.1179], ["O", 0.2204, 0.4757, 0.3196], ["O", 0.5403, 0.4845, 0.8907], ["Ho", 0.8233, 0.3635, 0.318], ["O", 0.4889, 0.7388, 0.3463], ["Ho", 0.8661, 0.4845, 0.6252], ["Ho", 0.2075, 0.603, 0.6645], ["O", 0.7133, 0.9507, 0.7743], ["Ho", 0.3668, 0.3928, 0.4508], ["O", 0.4589, 0.1952, 0.8063], ["O", 0.4893, 0.4854, 0.3511], ["Ho", 0.9796, 0.0133, 0.3549], ["O", 0.7858, 0.2325, 0.4655], ["O", 0.1757, 0.2109, 0.7129], ["O", 0.3343, 0.9621, 0.4571], ["O", 0.0324, 0.1679, 0.482], ["Ho", 0.4661, 0.8169, 0.5286], ["Ho", 0.3234, 0.3221, 0.725], ["O", 0.5202, 0.9811, 0.0172], ["O", 0.6001, 0.9659, 0.5317], ["O", 0.757, 0.6878, 0.9394], ["O", 0.2222, 0.5949, 0.0857], ["O", 0.9365, 0.6192, 0.1943], ["Ho", 0.4009, 0.1414, 0.9996], ["O", 0.4733, 0.7329, 0.994], ["Ho", 0.64, 0.3297, 0.5487], ["Ho", 0.6952, 0.0733, 0.3938], ["O", 0.0985, 0.9403, 0.4944], ["O", 0.52, 0.2349, 0.4177], ["O", 0.2233, 0.428, 0.5772], ["O", 0.2171, 0.2197, 0.9637], ["O", 0.9897, 0.0255, 0.7375], ["O", 0.5494, 0.0089, 0.2619], ["O", 0.6886, 0.1967, 0.6956], ["O", 0.3743, 0.6478, 0.771], ["Ho", 0.5449, 0.3433, 0.2061], ["Ho", 0.6685, 0.0754, 0.118], ["O", 0.7291, 0.4684, 0.4617], ["Ho", 0.1009, 0.3416, 0.4364], ["Ho", 0.1465, 0.0764, 0.8512], ["Ho", 0.0708, 0.3691, 0.8286], ["O", 0.2902, 0.8046, 0.2221], ["Ho", 0.5646, 0.0496, 0.7015], ["O", 0.994, 0.0979, 0.974], ["O", 0.6995, 0.4454, 0.7121], ["O", 0.1179, 0.0526, 0.2186], ["Ho", 0.06, 0.8546, 0.6644], ["O", 0.3186, 0.6965, 0.5247], ["O", 0.1458, 0.7416, 0.8063], ["Ho", 0.5427, 0.5684, 0.7086], ["O", 0.0243, 0.3908, 0.0093], ["O", 0.2756, 0.2231, 0.4474], ["O", 0.7563, 0.9346, 0.0208], ["Ho", 0.0784, 0.4969, 0.1596], ["O", 0.2447, 0.4536, 0.8285], ["O", 0.8443, 0.9882, 0.5081], ["Ho", 0.6344, 0.5869, 0.052], ["O", 0.4613, 0.5106, 0.1163], ["O", 0.8954, 0.7954, 0.7434], ["Ho", 0.2095, 0.8153, 0.4077], ["O", 0.3938, 0.2167, 0.1777], ["O", 0.9815, 0.8287, 0.0094], ["Ho", 0.3967, 0.1107, 0.3396], ["O", 0.5842, 0.2373, 0.0211], ["O", 0.0049, 0.5413, 0.7565], ["Ho", 0.8432, 0.8088, 0.1562], ["O", 0.8087, 0.987, 0.2537]]}, "run_times": ["r²SCAN and HSE06 on the channel's crystal in our DFT code (8 atoms): 8 s on 16 vCPUs (Intel Xeon).", "melt, quench and vibrations of the glass with PET-MAD, 6 runs (95 atoms): 888 to 1,069 s each on 4 vCPUs (Intel Xeon).", "r²SCAN relaxation of the glass in our DFT code, 6 runs (95 atoms): 86 to 418 s each on 16 vCPUs (AMD EPYC).", "levels of the glass in our DFT code, once with HSE06 and twice with dielectric-dependent PBE0, 6 runs (95 atoms): 182 to 625 s each on 16 vCPUs (AMD EPYC, Intel Xeon).", "melt and quench of the insulator on the channel with PET-MAD, 10 runs (270 atoms): 905 to 1,355 s each on 16 vCPUs (AMD EPYC, Intel Xeon).", "r²SCAN relaxation of the stack in our DFT code, 10 runs (366 atoms): 257 to 642 s each on 16 vCPUs (AMD EPYC, Intel Xeon)."]}